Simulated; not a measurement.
{"formula": "SrAu2Ga2", "space_group": "P4/nmm", "property": "relaxed structure and formation energy", "method": {"name": "r²SCAN", "program": "our DFT code", "known_error": "On alloys and other crystals with few anions or none in our tests, it missed measured formation enthalpies by 0.05 eV per atom and volumes by 1.5% on average. Its competing phases and elements may have used one too. Put on one zero, their energies agreed within 0.13 meV per atom in nine of ten, but about one magnetic run in fifty ended in another state."}, "notes": ["A learned potential took the relaxation's first steps, and DFT finished it. No distortion of lower symmetry was looked for, except any that an order of spins or orbitals brings, so the crystal may be unstable against one.", "The values with spin–orbit coupling rest on a further run, with no atom moved. All the others leave it out. In our tests on six compounds, our DFT code and VASP differed by 0.01 eV per atom on average in the coupling's effect on the formation energy.", "The hull is built from a list of measured and predicted phases of these elements, in the same method. Most of those were relaxed by a learned potential and then loosely by DFT, which in a few left the potential's cell as it was.", "In our tests the cohesive energies of 22 transition metals missed by 0.4 eV per atom on average, and a compound carries its elements' errors in proportion.", "The states at the Fermi level are averaged over about 0.1 eV.", "A label such as Au1 counts that element's sites, in the structure's order."], "values": {"formation_energy_eV_per_atom": -0.641, "energy_above_hull_meV_per_atom": 0, "cohesive_energy_eV_per_atom": 3.5, "band_gap_eV": 0.0, "states_at_fermi_level_per_eV_per_atom": 0.41, "unenhanced_sommerfeld_coefficient_mJ_per_K2_per_mol_of_atoms": 0.97, "density_g_per_cm3": 9.65, "volume_Å3_per_atom": 21.38, "magnetic_order": "none", "formation_energy_with_spin_orbit_eV_per_atom": -0.658, "band_gap_with_spin_orbit_eV": 0.0, "states_at_fermi_level_with_spin_orbit_per_eV_per_atom": 0.41, "dimensions_of_bonding": 3, "is_polar": false, "nearest_neighbours_Å": {"Au–Ga": 2.58, "Sr–Au": 3.43}, "neighbours": {"Sr": "8 Au (4 at 3.43 and 4 at 3.47 Å) and 8 Ga at 3.45 Å", "Au1": "4 Ga at 2.61 Å, 4 Au at 3.19 Å and 4 Sr at 3.47 Å [distorted cuboctahedron]", "Au2": "5 Ga (1 at 2.58 and 4 at 2.63 Å) and 4 Sr at 3.43 Å", "Ga1": "4 Au at 2.63 Å, 4 Ga at 3.19 Å and 4 Sr at 3.45 Å", "Ga2": "5 Au (1 at 2.58 and 4 at 2.61 Å) and 4 Sr at 3.45 Å"}, "lowest_mixture_of_other_formulas": [{"formula": "Sr2Au3Ga5", "space_group": "Ibam", "share_of_atoms": 0.5, "formation_energy_eV_per_atom": -0.615, "structure_is_from": "Alexandria"}, {"formula": "Sr2Au5Ga3", "space_group": "Ibam", "share_of_atoms": 0.5, "formation_energy_eV_per_atom": -0.625, "structure_is_from": "Alexandria"}], "energy_above_that_mixture_meV_per_atom": -21}, "structure": {"origin_choice": 2, "cell": {"a": 4.512, "c": 10.5}, "sites": [["Sr", "2c", 0.25, 0.25, 0.2509], ["Au", "2a", 0.75, 0.25, 0], ["Au", "2c", 0.25, 0.25, 0.6286], ["Ga", "2b", 0.75, 0.25, 0.5], ["Ga", "2c", 0.25, 0.25, 0.8742]], "relaxed_in": "r²SCAN", "before_relaxation": {"source": "a calculated one from the Materials Project", "space_group": "P4/nmm", "origin_choice": 2, "cell": {"a": 4.519, "c": 10.483}, "sites": [["Sr", "2c", 0.25, 0.25, 0.2503], ["Au", "2a", 0.75, 0.25, 0], ["Au", "2c", 0.25, 0.25, 0.6284], ["Ga", "2b", 0.75, 0.25, 0.5], ["Ga", "2c", 0.25, 0.25, 0.8743]]}}, "notes_on_the_results": {"notes": ["The formation energy is relative to fcc Sr (ferromagnetic in r²SCAN, unlike the real metal; the moments lower it by about 8 meV per atom), fcc Au and α-Ga.", "Another structure of this formula, one built by analogy with a form of SrAu₂In₂, in space group Pnma, lies 14 meV per atom above the crystal.", "The relaxed crystal is itself among the listed phases, one from the Materials Project, and the Materials Project or the COD lists a sample in its space group.", "No lower state came from starting with parallel spins."]}, "run_times": {"relaxation_and_ground_state": ["Our DFT code, r²SCAN single point, 5 runs (10 atoms): from 10 s (144 k-points, light settings) to 20 s (432 k-points) on 4 vCPUs (AMD EPYC), summing to 71 s.", "Our DFT code, r²SCAN relaxation (10 atoms, 192 k-points, 5 steps): 8 s on 16 vCPUs (AMD EPYC).", "Our DFT code, r²SCAN single point with band energies (10 atoms, 216 k-points, bands at 121 k-points): 10 s on 16 vCPUs (AMD EPYC).", "Our DFT code, r²SCAN single point with density of states (10 atoms, 147 k-points, 1,176-point k-mesh for the density of states): 10 s on 16 vCPUs (AMD EPYC).", "Our DFT code, r²SCAN+SOC single point with density of states (10 atoms, 147 k-points, 1,176-point k-mesh for the density of states): 61 s on 16 vCPUs (Intel Xeon).", "Together these used 28 vCPU-minutes."]}}